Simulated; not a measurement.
{"formula": "HfCoAl", "space_group": "P-62m", "property": "orbital make-up of the electronic states", "method": {"name": "r²SCAN, with Löwdin's projections of the states", "program": "our DFT code", "known_error": "In our tests on 61 crystals, our DFT code and VASP agreed within 0.05 eV on a centre and 1 point on a share nine times in ten, but another choice of orbitals often changes a share by 10 to 60% of itself, and typically moves a centre by 0.1 eV, or by 0.3 for an early metal's d and 0.7 for a metal's p."}, "notes": ["Our DFT code projects the states on free atoms' orbitals, made orthogonal by Löwdin's method, and our own script averages over energy, so counts and shares are approximate.", "A shell's centre is the mean energy of the middle 80% of its filled states, over all its element's atoms, and its marks are the means around their 10% and 90% points. Its count includes its share of the bonds, so a formally empty shell has one too.", "Energies are from the Fermi level, and states are counted down to −12 eV, or −17 for Hf 5d and Al 3p. A shell may have gaps between its marks, so its centre is a mean and needn't be a level. Weight in a distant band can pull a mark far out, and the centre too.", "Densities of states are of both spins, and are converged to about 5%, except beside narrow peaks and in dips. Those at the Fermi level are averaged over about 0.1 eV, so beside a steep edge they take in its tail.", "The rest of the states lies in shells that aren't named, such as most elements' outer s, or in no orbital, as between the atoms. Most metals' empty p shells aren't projected on, so their neighbours' counts and shares take in part of that weight.", "These states are calculated without spin–orbit coupling, which would split Hf 5d.", "The remaining notes are on the crystal's structure and ground state.", "r²SCAN puts the magnetic metals Cr, Fe and Co too low in energy beside many of their compounds, so one that has been made can seem unstable, most of all where that element is among its competing phases.", "r²SCAN can give a metal moments that are too large, or that the real one lacks, and can choose the wrong order."], "caution": "The crystal's structure or ground state is in some doubt; see the notes after the results.", "values": {"filled_shells": {"Hf 5d": {"electrons_per_atom": 3.1, "centre_eV": -2.36, "lower_mark_eV": -5.1, "upper_mark_eV": -0.5}, "Co 3d": {"electrons_per_atom": 7.9, "centre_eV": -1.96, "lower_mark_eV": -3.3, "upper_mark_eV": -0.9}, "Al 3p": {"electrons_per_atom": 2.4, "centre_eV": -3.05, "lower_mark_eV": -6.4, "upper_mark_eV": -0.5}}, "states_at_the_fermi_level_per_eV_per_atom": 0.58, "mean_states_per_eV_per_atom_in_ranges_from_the_fermi_level": {"−1.5 to 0 eV": 1.02, "−0.3 to 0 eV": 0.61, "0 to 0.3 eV": 0.46, "0 to 1.5 eV": 0.5}, "shares_at_the_fermi_level_percent": {"Hf 5d": 34, "Co 3d": 33, "Al 3p": 23, "the rest": 10}, "states_at_the_fermi_level_per_eV_per_atom_of_its_element": {"Hf 5d": 0.59, "Co 3d": 0.57, "Al 3p": 0.4}}, "structure": {"cell": {"a": 6.993, "c": 3.258}, "sites": [["Hf", "3f", 0.405, 0, 0], ["Co", "1a", 0, 0, 0], ["Co", "2d", "1/3", "2/3", 0.5], ["Al", "3g", 0.743, 0, 0.5]], "relaxed_in": "r²SCAN", "starting_structure": "a calculated one from the Open Quantum Materials Database"}, "ground_state": {"method": "r²SCAN", "program": "our DFT code", "energy_above_hull_meV_per_atom": 11, "magnetic_order": "ferrimagnetic", "kind_of_order_is_decided_in_this_method": false}, "notes_on_the_results": {"notes": ["Within 1.5 eV of the Fermi level the density of states, per eV and atom and averaged over about 0.1 eV, is highest (2.32) at −1.45 eV. It stays above half of that from −2.73 to −1.18 eV, which reaches beyond those 1.5 eV. Within 1.5 eV of the Fermi level it is lowest (0.15) at +0.40 eV.", "The remaining notes are on the crystal's structure and ground state.", "The magnetic order is undecided, since most of the net moment is that of Co spins, alone or in chains or layers, on which the other spins' couplings largely cancel, and no order was obtained that differs only in that these alternate."]}, "run_times": {"this_property": ["Our DFT code, r²SCAN single point with density of states (9 atoms, 396 k-points, 2,420-point k-mesh for the density of states, spin-polarised): 73 s on 16 vCPUs (AMD EPYC)."]}}